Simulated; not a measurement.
{"formula": "PdAuF6", "space_group": "P-1", "property": "magnetic ordering temperature, exchange couplings and magnons", "method": {"name": "r²SCAN fit to collinear orders' energies, with a classical Monte Carlo", "program": "The DFT code and UppASD 6.0.2", "known_error": "On insulators in our tests, it came within a quarter of the measured ordering temperature for 8 of 17, and was mostly too high."}, "notes": ["The couplings are from the energies of collinear orders, with the relaxed crystal held. 38 runs were made, in cells of up to 32 atoms. The k-meshes have 45 to 108 points.", "The magnons are from linear spin-wave theory without anisotropy.", "The Curie–Weiss temperature is much rougher than an ordering temperature, and can have the wrong sign where couplings compete.", "A coupling's neighbours are the number of such pairs that an atom of its first site has, on average.", "With the same couplings, quantum spins S would have mean-field and Curie–Weiss temperatures (S + 1)/S times as large as these classical ones.", "The values leave out spin–orbit coupling.", "The remaining notes are on the crystal's structure and ground state.", "With spin–orbit coupling a gap in r²SCAN is usually too narrow, so it needn't be nearer the real one than the gap without.", "r²SCAN can choose the wrong magnetic order, or give one to a crystal that really has none."], "caution": "Some of these results are doubtful; see the notes after them.", "structure": {"cell": {"a": 5.225, "b": 4.92, "c": 5.384, "alpha": 70.69, "beta": 69.62, "gamma": 59.08}, "sites": [["Pd", "1a", 0, 0, 0], ["Au", "1h", 0.5, 0.5, 0.5], ["F", "2i", 0.072, 0.7392, 0.7569], ["F", "2i", 0.2457, 0.61, 0.2237], ["F", "2i", 0.3549, 0.0493, 0.7775]], "relaxed_in": "r²SCAN", "starting_structure": "a calculated one from the Alexandria database"}, "values": {"neel_temperature_K": 15, "mean_field_temperature_K": 21, "curie_weiss_temperature_K": 7.6, "model_keeps_the_order": true, "magnon_bandwidth_meV": 22, "fastest_magnon_speed_km_per_s": 5.5, "slowest_magnon_speed_km_per_s": 1.4, "mean_spins_with_what_they_induce_μB": {"Au": 1.0}, "chief_couplings": [{"pair": "Au–Au", "distance_Å": 5.01, "neighbours": 2, "spins": "parallel", "J_meV": -0.35}, {"pair": "Au–Au", "distance_Å": 5.23, "neighbours": 2, "spins": "opposed", "J_meV": -0.53}, {"pair": "Au–Au", "distance_Å": 5.38, "neighbours": 2, "spins": "parallel", "J_meV": 0.8}, {"pair": "Au–Au", "distance_Å": 5.97, "neighbours": 2, "spins": "opposed", "J_meV": -0.18}, {"pair": "Au–Au", "distance_Å": 6.06, "neighbours": 2, "spins": "opposed", "J_meV": -0.1}, {"pair": "Au–Au", "distance_Å": 7.21, "neighbours": 2, "spins": "parallel", "J_meV": 1.48}, {"pair": "Au–Au", "distance_Å": 8.83, "neighbours": 2, "spins": "parallel", "J_meV": -0.08}, {"pair": "Au–Au", "distance_Å": 9.37, "neighbours": 2, "spins": "opposed", "J_meV": -0.06}]}, "ground_state": {"method": "r²SCAN", "program": "dft", "energy_above_hull_meV_per_atom": 53, "magnetic_order": "antiferromagnetic"}, "notes_on_the_results": {"notes": ["They are fitted to E = −Σ J e·e over pairs of unit vectors, so a positive J favours parallel spins. There are 16 couplings, out to 9.4 Å, which take in those of longer bonds. Of the couplings, 8 are too small to tell from none, and taken as none. The fit misses the energies by 0.06 meV per spin, where those energies span 5.6 meV per spin. With only 7 of the couplings it misses by 0.09, so the others may be standing in for something else, and the results are rough.", "All of one atom's couplings add up to: Au +5.45 meV. In such a sum each counts as positive where it favours this order. In the model, parallel spins lie 1.7 meV per spin above this order, with the structure held.", "In the model this order is stable against every small turn, so no spiral, canting or other order lies lower.", "The remaining notes are on the crystal's structure and ground state.", "Started from a learned potential's guess instead, DFT relaxes the crystal into another form, with space group P-1 and 13.82 Å³ per atom, which is 9 meV per atom lower, and which the energy above the hull doesn't count.", "Without a U, the gap in r²SCAN of a compound with moments on an open d shell can be several times too narrow."]}, "run_times": {"this_property": ["r²SCAN single point, 38 runs (spin-polarised): from 13 s (16 atoms, 90 k-points) to 63 s (32 atoms, 48 k-points) on 16 vCPUs, summing to 15 min.", "UppASD, classical Heisenberg Monte Carlo temperature scan with the model's ground state and spin waves (2 spins and 16 couplings per cell, supercells of some thousands of spins): 16 s on 16 vCPUs (Intel Xeon).", "Together these used 4.2 vCPU-hours."]}}